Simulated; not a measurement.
{"series": "Mn (in place of Mo) paired with another guest in Mo", "what_changes": "the other guest", "about": "These values are gathered from the members' own records, and the series may have further members that aren't given here. A pair of members is compared in the methods that have both. The methods disagree on it if two put it in opposite orders, each by more than any stated margin, and it's otherwise too close to tell if one is within that margin. Signs are counted likewise. A percentage is null where the mean size is within the margin. Agreement between methods doesn't show that they're right.", "quantities": [{"quantity": "the greatest binding energy among the forms calculated, positive where the two attract, in eV", "methods_and_checks": ["Plane-wave PAW DFT in VASP 6.6.1, at 0 K and with no zero-point energy, in one periodic supercell of the ideal crystal. The learned potential PET-MAD proposed starts, and r²SCAN relaxed them. PBEsol and RPBE are single points on those structures, scaled to each one's own volume, and might themselves prefer others. All three share r²SCAN's corrections for a denser k-mesh and for elastic images. Against five measured pairs of substitutional metals in Cu and Ag, r²SCAN's mean error is 0.03 eV (29%), and it missed our mark on their differences, so close members may be out of order. It binds six measured pairs with interstitial guests in Nb and Ta 8 to 80% too weakly, which met our mark for two interstitials, and missed it for an interstitial with a substitutional guest. Compounds haven't been checked. In three tests in Al and Cu, a larger cell moved r²SCAN's values by 0.001 to 0.08 eV (2 to 60%)."], "members": [{"member": "C (between the sites)", "note": "r²SCAN's are 1.85 Å apart. Its own record lists doubts.", "r²SCAN": 0.744, "PBEsol": 1.028, "RPBE": 0.79}, {"member": "H (between the sites)", "note": "r²SCAN's are 1.75 Å apart. Its own record lists doubts.", "r²SCAN": 0.276, "PBEsol": 0.298, "RPBE": 0.264}, {"member": "Mn (in place of Mo)", "note": "r²SCAN's are 2.78 Å apart. Its own record lists doubts.", "r²SCAN": 0.053, "PBEsol": 0.106, "RPBE": 0.079}, {"member": "N (between the sites)", "note": "r²SCAN's are 1.85 Å apart. Its own record lists doubts.", "r²SCAN": 0.776, "PBEsol": 0.978, "RPBE": 0.775}, {"member": "O (between the sites)", "note": "r²SCAN's are 1.88 Å apart. Its own record lists doubts.", "r²SCAN": 0.867, "PBEsol": 0.946, "RPBE": 0.797}], "agreement": {"margin": 0.02, "all methods": {"on_each_member's_sign": {"agree": 5, "disagree": 0}, "on_each_pair's_order": {"agree": 7, "disagree": 3}}, "PBEsol against r²SCAN": {"on_each_member's_sign": {"agree": 5, "disagree": 0}, "on_each_pair's_order": {"agree": 7, "disagree": 3}, "mean_difference": 0.128, "mean_absolute_difference_as_percent_of_the_mean_size": 23.6, "mean_absolute_difference_in_changes_between_members_as_percent_of_their_mean_size": 31.6}, "RPBE against r²SCAN": {"on_each_member's_sign": {"agree": 5, "disagree": 0}, "on_each_pair's_order": {"agree": 8, "disagree": 0, "too_close_to_tell": 2}, "mean_difference": -0.0022, "mean_absolute_difference_as_percent_of_the_mean_size": 5.7, "mean_absolute_difference_in_changes_between_members_as_percent_of_their_mean_size": 12.7}}}, {"quantity": "the binding energy of the closest form calculated (r²SCAN's lowest of any within 0.15 Å of the least distance), positive where the two attract, in eV", "methods_and_checks": ["Plane-wave PAW DFT in VASP 6.6.1, at 0 K and with no zero-point energy, in one periodic supercell of the ideal crystal. The learned potential PET-MAD proposed starts, and r²SCAN relaxed them. PBEsol and RPBE are single points on those structures, scaled to each one's own volume, and might themselves prefer others. All three share r²SCAN's corrections for a denser k-mesh and for elastic images. Against five measured pairs of substitutional metals in Cu and Ag, r²SCAN's mean error is 0.03 eV (29%), and it missed our mark on their differences, so close members may be out of order. It binds six measured pairs with interstitial guests in Nb and Ta 8 to 80% too weakly, which met our mark for two interstitials, and missed it for an interstitial with a substitutional guest. Compounds haven't been checked. In three tests in Al and Cu, a larger cell moved r²SCAN's values by 0.001 to 0.08 eV (2 to 60%)."], "members": [{"member": "C (between the sites)", "note": "r²SCAN's are 1.85 Å apart. Its own record lists doubts.", "r²SCAN": 0.744, "PBEsol": 1.028, "RPBE": 0.79}, {"member": "H (between the sites)", "note": "r²SCAN's are 1.75 Å apart. Its own record lists doubts.", "r²SCAN": 0.276, "PBEsol": 0.298, "RPBE": 0.264}, {"member": "Mn (in place of Mo)", "note": "r²SCAN's are 2.78 Å apart. Its own record lists doubts.", "r²SCAN": 0.053, "PBEsol": 0.106, "RPBE": 0.079}, {"member": "N (between the sites)", "note": "r²SCAN's are 1.85 Å apart. Its own record lists doubts.", "r²SCAN": 0.776, "PBEsol": 0.978, "RPBE": 0.775}, {"member": "O (between the sites)", "note": "r²SCAN's are 1.88 Å apart. Its own record lists doubts.", "r²SCAN": 0.867, "PBEsol": 0.946, "RPBE": 0.797}], "agreement": {"margin": 0.02, "all methods": {"on_each_member's_sign": {"agree": 5, "disagree": 0}, "on_each_pair's_order": {"agree": 7, "disagree": 3}}, "PBEsol against r²SCAN": {"on_each_member's_sign": {"agree": 5, "disagree": 0}, "on_each_pair's_order": {"agree": 7, "disagree": 3}, "mean_difference": 0.128, "mean_absolute_difference_as_percent_of_the_mean_size": 23.6, "mean_absolute_difference_in_changes_between_members_as_percent_of_their_mean_size": 31.6}, "RPBE against r²SCAN": {"on_each_member's_sign": {"agree": 5, "disagree": 0}, "on_each_pair's_order": {"agree": 8, "disagree": 0, "too_close_to_tell": 2}, "mean_difference": -0.0022, "mean_absolute_difference_as_percent_of_the_mean_size": 5.7, "mean_absolute_difference_in_changes_between_members_as_percent_of_their_mean_size": 12.7}}}]}